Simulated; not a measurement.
{"formula": "AgAl5Te8", "space_group": "P-42m", "property": "spin–orbit splittings at the band edges", "method": {"name": "r²SCAN with spin–orbit coupling", "program": "dft", "known_error": "In our tests on 11 semiconductors with no atom heavier than tellurium, r²SCAN's split-off energies were typically 5% under the measured ones (in Carrier and Wei, arXiv:cond-mat/0403409), while its gaps are usually too narrow, and its spin splittings have had only one test against measurement (Sakano et al., arXiv:1205.3005)."}, "notes": ["The bands, and so the gap, were made self-consistent with spin–orbit coupling, with no atom moved.", "The remaining notes are on the crystal's structure and ground state.", "r²SCAN+rVV10 puts Cu's and Ag's filled d levels too high, so such a compound's gap is typically 0.6 to 1.1 eV too narrow, and can close."], "caution": "The crystal's structure or ground state is in some doubt; see the notes after the results.", "structure": {"cell": {"a": 5.94, "c": 12.338}, "sites": [["Ag", "1a", 0, 0, 0], ["Al", "1b", 0.5, 0.5, 0.5], ["Al", "4m", 0, 0.5, 0.2516], ["Te", "4n", 0.2329, 0.2329, 0.3871], ["Te", "4n", 0.2696, 0.2696, 0.8716]], "relaxed_in": "r²SCAN+rVV10", "starting_structure": "a calculated one, made by putting other elements into a structure from the Materials Project or the Crystallography Open Database and relaxing it with the learned potential PET-OMat"}, "values": {"r²SCAN_gap_without_the_coupling_eV": 1.3, "r²SCAN_gap_with_the_coupling_eV": 1.29, "valence_top_at": "A", "conduction_bottom_at": "Γ", "valence_spin_splitting_meV": 0, "valence_spin_splitting_coefficient_α_eV_Å": 0.06, "conduction_spin_splitting_meV": 0}, "ground_state": {"method": "r²SCAN+rVV10", "program": "dft", "energy_above_hull_meV_per_atom": 8, "magnetic_order": "none"}, "notes_on_the_results": {"notes": ["Without the coupling, neither edge is a threefold level that lies clear of the other bands, so no split-off energy is given.", "Spins at the valence edge: the band's two branches lie within 1 meV of each other. Near A they part by 2αk, with a linear coefficient α of 0.06 eV Å across [0 0 1] and next to nothing along it. The two branches carry next to no spin.", "Spins at the conduction edge: the band's two branches lie within 1 meV of each other. At Γ the level is fourfold, or nearly, so no one linear coefficient describes it. In the directions that were tried, a step of 0.004 Å⁻¹ parts the two levels nearest the gap as an α of up to 0.24 eV Å would, which doesn't count.", "The remaining notes are on the crystal's structure and ground state.", "Another structure of this formula, one built by analogy with a form of AgIn₅Te₈, in space group C2, lies 6 meV per atom below the crystal."]}, "run_times": {"this_property": ["r²SCAN single point, 2 runs (14 atoms): 16 s (32 k-points) and 29 s (100 k-points) on 4 vCPUs (AMD EPYC).", "r²SCAN single point with band energies, 2 runs (14 atoms, 32 k-points): 21 s (bands at 9 k-points) and 31 s (bands at 25 k-points) on 4 vCPUs (AMD EPYC).", "r²SCAN+SOC single point with band energies (14 atoms, 32 k-points, with a search for the band edges over many further k-points): 1.7 min on 16 vCPUs (AMD EPYC).", "Together these used 34 vCPU-minutes."]}}